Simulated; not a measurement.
{"formula": "Pd4CuIn", "space_group": "C2/m", "property": "orbital make-up of the electronic states", "method": {"name": "r²SCAN, with Löwdin's projections of the states", "program": "our DFT code", "known_error": "In our tests on 61 crystals, our DFT code and VASP agreed within 0.05 eV on a centre and 1 point on a share nine times in ten, but another choice of orbitals often changes a share by 10 to 60% of itself, and typically moves a centre by 0.1 eV, or by 0.3 for an early metal's d and 0.7 for a metal's p."}, "notes": ["Our DFT code projects the states on free atoms' orbitals, made orthogonal by Löwdin's method, and our own script averages over energy, so counts and shares are approximate.", "A shell's centre is the mean energy of the middle 80% of its filled states, over all its element's atoms, and its marks are the means around their 10% and 90% points. Its count includes its share of the bonds, so a formally empty shell has one too.", "Energies are from the Fermi level, and states are counted down to −12 eV, or −17 for In 5s and In 5p. A shell may have gaps between its marks, so its centre is a mean and needn't be a level. Weight in a distant band can pull a mark far out, and the centre too.", "Densities of states are of both spins, and are converged to about 5%, except beside narrow peaks and in dips. Those at the Fermi level are averaged over about 0.1 eV, so beside a steep edge they take in its tail.", "The rest of the states lies in shells that aren't named, such as most elements' outer s, or in no orbital, as between the atoms. Most metals' empty p shells aren't projected on, so their neighbours' counts and shares take in part of that weight.", "These states are calculated without spin–orbit coupling, which would split In 5p."], "values": {"filled_shells": {"Pd 4d": {"electrons_per_atom": 9.4, "centre_eV": -2.58, "lower_mark_eV": -4.4, "upper_mark_eV": -0.8}, "Cu 3d": {"electrons_per_atom": 9.8, "centre_eV": -2.29, "lower_mark_eV": -3.7, "upper_mark_eV": -1.2}, "In 5s": {"electrons_per_atom": 1.1, "centre_eV": -6.56, "lower_mark_eV": -7.9, "upper_mark_eV": -2.0}, "In 5p": {"electrons_per_atom": 2.1, "centre_eV": -3.71, "lower_mark_eV": -5.4, "upper_mark_eV": -0.9}}, "states_at_the_fermi_level_per_eV_per_atom": 0.36, "mean_states_per_eV_per_atom_in_ranges_from_the_fermi_level": {"−1.5 to 0 eV": 1.36, "−0.3 to 0 eV": 0.42, "0 to 0.3 eV": 0.35, "0 to 1.5 eV": 0.31}, "shares_at_the_fermi_level_percent": {"Pd 4d": 56, "In 5p": 15, "Cu 3d": 7, "In 5s": 4, "the rest": 18}, "states_at_the_fermi_level_per_eV_per_atom_of_its_element": {"Pd 4d": 0.31, "Cu 3d": 0.14, "In 5s": 0.09, "In 5p": 0.34}}, "structure": {"cell": {"a": 4.743, "b": 8.481, "c": 4.72, "beta": 106.67}, "sites": [["Pd", "4g", 0, 0.3339, 0], ["Pd", "4h", 0, 0.162, 0.5], ["Cu", "2a", 0, 0, 0], ["In", "2d", 0, 0.5, 0.5]], "relaxed_in": "r²SCAN", "starting_structure": "a calculated one from the Alexandria database"}, "ground_state": {"method": "r²SCAN", "program": "our DFT code", "energy_above_hull_meV_per_atom": 57, "magnetic_order": "none"}, "notes_on_the_results": {"notes": ["Within 1.5 eV of the Fermi level the density of states, per eV and atom and averaged over about 0.1 eV, is highest (2.05) at −0.70 eV. Within 1.5 eV of the Fermi level it is lowest (0.27) at +1.15 eV."]}, "run_times": {"this_property": ["Our DFT code, r²SCAN single point with density of states (6 atoms, 648 k-points, 3,840-point k-mesh for the density of states): 54 s on 16 vCPUs (Intel Xeon)."]}}